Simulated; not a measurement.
{"formula": "SrGa2As2", "space_group": "P2/m", "property": "Bader charges", "method": {"name": "r²SCAN, with Bader's analysis of the density", "program": "our DFT code", "known_error": "In our tests on over 100 crystals, our DFT code's and VASP's mean charges of an element differed by 0.01 e in the median, and by about 0.3 e at most, in perchlorates, where our DFT code's match a calculation with all the electrons."}, "notes": ["Sites are numbered by element in the order of the structure's list, and are given only where an element's atoms differ by 0.05 e or more.", "A Bader charge is not an oxidation state: in a salt it's usually smaller, and in an alloy it also counts how the atoms share the space.", "Our own script averages the atoms' charges, and gives any maximum of the density on a bond between two like atoms of a non-metal or metalloid to those atoms."], "structure": {"cell": {"a": 9.621, "b": 4.056, "c": 12.559, "beta": 95.84}, "sites": [["Sr", "1a", 0, 0, 0], ["Sr", "1g", 0.5, 0, 0.5], ["Sr", "2n", 0.2011, 0.5, 0.2758], ["Ga", "2m", 0.1077, 0, 0.5633], ["Ga", "2m", 0.4, 0, 0.0533], ["Ga", "2n", 0.196, 0.5, 0.8238], ["Ga", "2n", 0.3932, 0.5, 0.7198], ["As", "2m", 0.0522, 0, 0.7576], ["As", "2m", 0.4504, 0, 0.2536], ["As", "2n", 0.244, 0.5, 0.0236], ["As", "2n", 0.2594, 0.5, 0.5343]], "relaxed_in": "r²SCAN", "starting_structure": "a calculated one from the Materials Project"}, "values": {"mean_charges_e": {"Sr": 1.43, "Ga": 0.5, "As": -1.22}, "charges_of_unlike_sites_e": {"Ga1": 0.49, "Ga2": 0.55, "Ga3": 0.49, "Ga4": 0.48}, "mean_basin_volumes_Å3": {"Sr": 19.8, "Ga": 18.8, "As": 32.3}}, "ground_state": {"method": "r²SCAN", "program": "our DFT code", "energy_above_hull_meV_per_atom": 0, "magnetic_order": "none"}, "notes_on_the_results": {"notes": ["The remaining notes are on the crystal's structure and ground state.", "At its size, the gap in r²SCAN is typically 20 to 40% too narrow, by our tests, and can be under half the real one."]}, "run_times": {"this_property": ["Our DFT code, r²SCAN single point with Bader charges (20 atoms, 84 k-points): 19 s on 16 vCPUs (AMD EPYC)."]}}